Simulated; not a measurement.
{"formula": "Sr2MgCu4Ga3", "space_group": "P-4m2", "property": "orbital make-up of the electronic states", "method": {"name": "r²SCAN, with Löwdin's projections of the states", "program": "our DFT code", "known_error": "In our tests on 61 crystals, our DFT code and VASP agreed within 0.05 eV on a centre and 1 point on a share nine times in ten, but another choice of orbitals often changes a share by 10 to 60% of itself, and typically moves a centre by 0.1 eV, or by 0.3 for an early metal's d and 0.7 for a metal's p."}, "notes": ["Our DFT code projects the states on free atoms' orbitals, made orthogonal by Löwdin's method, and our own script averages over energy, so counts and shares are approximate.", "A shell's centre is the mean energy of the middle 80% of its filled states, over all its element's atoms, and its marks are the means around their 10% and 90% points. Its count includes its share of the bonds, so a formally empty shell has one too.", "Energies are from the Fermi level, and states are counted down to −12 eV, or −17 for Ga 4s and Ga 4p. A shell may have gaps between its marks, so its centre is a mean and needn't be a level. Weight in a distant band can pull a mark far out, and the centre too.", "Densities of states are of both spins, and are converged to about 5%, except beside narrow peaks and in dips. Those at the Fermi level are averaged over about 0.1 eV, so beside a steep edge they take in its tail.", "The rest of the states lies in shells that aren't named, such as most elements' outer s, or in no orbital, as between the atoms. Most metals' empty p shells aren't projected on, so their neighbours' counts and shares take in part of that weight.", "The empty d shell of Sr is projected on for the shares, and not for the counts.", "The d shell of Sr is wide enough to take in part of the neighbours' states, so its weight at the Fermi level can be too high."], "structure": {"cell": {"a": 4.331, "c": 10.367}, "sites": [["Sr", "2g", 0, 0.5, 0.2625], ["Mg", "1a", 0, 0, 0], ["Cu", "1c", 0.5, 0.5, 0.5], ["Cu", "1d", 0, 0, 0.5], ["Cu", "2g", 0, 0.5, 0.8581], ["Ga", "1b", 0.5, 0.5, 0], ["Ga", "2g", 0, 0.5, 0.6146]], "relaxed_in": "r²SCAN", "starting_structure": "a calculated one from the Alexandria database"}, "values": {"filled_shells": {"Cu 3d": {"electrons_per_atom": 9.8, "centre_eV": -3.16, "lower_mark_eV": -3.7, "upper_mark_eV": -2.6}, "Ga 4s": {"electrons_per_atom": 1.5, "centre_eV": -6.2, "lower_mark_eV": -8.0, "upper_mark_eV": -1.7}, "Ga 4p": {"electrons_per_atom": 2.9, "centre_eV": -2.26, "lower_mark_eV": -4.7, "upper_mark_eV": -0.3}}, "states_at_the_fermi_level_per_eV_per_atom": 0.53, "mean_states_per_eV_per_atom_in_ranges_from_the_fermi_level": {"−1.5 to 0 eV": 0.44, "−0.3 to 0 eV": 0.53, "0 to 0.3 eV": 0.52, "0 to 1.5 eV": 0.4}, "shares_at_the_fermi_level_percent": {"Ga 4p": 48, "Sr 4d": 24, "Cu 3d": 9, "Ga 4s": 3, "the rest": 15}, "states_at_the_fermi_level_per_eV_per_atom_of_its_element": {"Sr 4d": 0.64, "Cu 3d": 0.13, "Ga 4s": 0.054, "Ga 4p": 0.84}}, "ground_state": {"method": "r²SCAN", "program": "our DFT code", "energy_above_hull_meV_per_atom": 78, "magnetic_order": "none"}, "notes_on_the_results": {"notes": ["Within 1.5 eV of the Fermi level the density of states, per eV and atom and averaged over about 0.1 eV, is highest (0.55) at +0.05 eV. Within 1.5 eV of the Fermi level it is lowest (0.31) at the upper end of that range."]}, "run_times": {"this_property": ["Our DFT code, r²SCAN single point with density of states, 2 runs (10 atoms, 256 k-points, 1,575-point k-mesh for the density of states): 23 to 53 s each on 16 vCPUs.", "Of these, the runs added for the analysis of the shells (methods run: r²SCAN) used 14 vCPU-minutes.", "Of these, the runs added for the analysis of the Fermi level (methods run: r²SCAN) used 6.1 vCPU-minutes.", "A calculation may also rest on runs that weren't added for it."]}}